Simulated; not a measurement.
{"formula": "SrY5Mg6", "space_group": "Immm", "property": "Bader charges", "method": {"name": "r²SCAN, with Bader's analysis of the density", "program": "our DFT code", "known_error": "In our tests on over 100 crystals, our DFT code's and VASP's mean charges of an element differed by 0.01 e in the median, and by about 0.3 e at most, in perchlorates, where our DFT code's match a calculation with all the electrons."}, "notes": ["Sites are numbered by element in the order of the structure's list, and are given only where an element's atoms differ by 0.05 e or more.", "A Bader charge is not an oxidation state: in a salt it's usually smaller, and in an alloy it also counts how the atoms share the space.", "Our own script averages the atoms' charges, and gives any maximum of the density on a bond between two like atoms of a non-metal or metalloid to those atoms.", "Electrons between the atoms, as in an electride, count as an atom's unless the density has a maximum there.", "The remaining notes are on the crystal's structure and ground state.", "r²SCAN can give a metal moments that are too large, or that the real one lacks, and can choose the wrong order."], "values": {"mean_charges_e": {"Sr": 1.11, "Y": 0.97, "Mg": -0.99}, "charges_of_unlike_sites_e": {"Y1": 0.88, "Y2": 1.03, "Y3": 0.94, "Mg1": -1.08, "Mg2": -0.95}, "mean_basin_volumes_Å3": {"Sr": 22.4, "Y": 25.1, "Mg": 33.4}}, "structure": {"cell": {"a": 5.47, "b": 7.763, "c": 16.398}, "sites": [["Sr", "2a", 0, 0, 0], ["Y", "2d", 0.5, 0, 0.5], ["Y", "4i", 0, 0, 0.3323], ["Y", "4j", 0.5, 0, 0.1649], ["Mg", "4h", 0, 0.2327, 0.5], ["Mg", "8l", 0, 0.2581, 0.1712]], "relaxed_in": "r²SCAN", "starting_structure": "a calculated one from the Alexandria database"}, "ground_state": {"method": "r²SCAN", "program": "our DFT code", "energy_above_hull_meV_per_atom": 34, "magnetic_order": "ferromagnetic"}, "run_times": {"this_property": ["Our DFT code, r²SCAN single point with Bader charges, 2 runs (12 atoms, 243 k-points, spin-polarised): 57 to 88 s each on 16 vCPUs (Intel Xeon)."]}}